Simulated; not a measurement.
{"formula": "NiTi3S6", "space_group": "R-3", "property": "magnetocrystalline anisotropy and orbital moments", "method": {"name": "r²SCAN with spin–orbit coupling, in the projected form, by second variation, summed by tetrahedra, without the spins' canting", "program": "dft", "known_error": "On 20 ferromagnetic metals in our tests, given their measured structures and orders, it had the measured easy direction for 16 and the anisotropy constant within a factor of two for 10, but another order can reverse its sign. r²SCAN has no unique form for spins that can tilt. On 60 random magnets with small cells, in the DFT code but with smearing, older PAW data and coarser k-meshes, the spin–orbit part in its multicollinear form, which we trust less, differed from the projected form's by a median of 21%, and had the other sign for 6."}, "notes": ["The anisotropy is for 0 K, and includes the dipolar energy. We haven't tested the orbital moments against measurements.", "An element's sites are numbered as they come in the structure.", "The remaining notes are on the crystal's structure and ground state.", "Without a U, r²SCAN can turn an insulating sulfide or selenide with moments into a metal, as r²SCAN did GaV₄S₈ in our tests, though most such metals had no gap in HSE06 either.", "r²SCAN can give a metal moments that are too large, or that the real one lacks, and can choose the wrong order."], "values": {"anisotropy_constant_MJ_per_m3": 0.0094, "anisotropy_energy_meV_per_magnetic_atom": 0.01, "easy_axis": "c", "direction_is_clear_of_the_k_point_error": true, "orbital_moments_μB": {"spins along c": {"Ni": 0.066, "Ti1": -0.004, "Ti2": -0.003}, "spins along a": {"Ni": 0.061, "Ti1": -0.006, "Ti2": -0.002}}}, "structure": {"cell": {"a": 5.902, "c": 17.081}, "sites": [["Ni", "3a", 0, 0, 0], ["Ti", "3b", 0, 0, 0.5], ["Ti", "6c", 0, 0, 0.1714], ["S", "18f", 0.003, 0.3295, 0.0826]], "relaxed_in": "r²SCAN", "starting_structure": "a measured one from the Crystallography Open Database"}, "ground_state": {"method": "r²SCAN", "program": "dft", "energy_above_hull_meV_per_atom": 0, "magnetic_order": "ferrimagnetic"}, "notes_on_the_results": {"notes": ["Spin–orbit coupling is added to the collinear state by second variation. In r²SCAN the spin moments within atomic spheres are Ni 0.98, Ti1 −0.34, Ti2 −0.22, S 0.05 μB. The magnetic atoms are taken to be those of Ni.", "The easy axis is c. Spins at right angles to it, along a, cost 0.0101 meV per magnetic atom more, so K = 0.0094 MJ/m³, to within about 0.0014 from the k-points and how they are summed.", "In meV per magnetic atom, the energy along a less that along c is made of +0.0163 from spin–orbit coupling in second variation with smearing, −0.0010 from removing the smearing and −0.0052 from the dipolar fields between the atoms (without a sample's shape). Half the change in each element's spin–orbit energy is Ni +0.0028, Ti +0.0091, S +0.0050. That splits what two elements cause together equally between them, and would add up to the first part if second order were exact.", "Orbital moments are means over a site's atoms, projected on orthogonalised (Löwdin) atomic orbitals, in second variation, and positive where parallel to the atom's spin.", "The dipolar part is summed over the spin density of the run without spin–orbit coupling. It leaves out each atom's field on itself, taking an atom to be all the points that lie nearest to it. With touching spheres as the atoms, it would be −0.0051 meV per magnetic atom, in place of −0.0052.", "In its projected form, r²SCAN sees the spin density only along the direction that is being tested, so a tilt of the spins away from that direction has no exchange field. Symmetry lets the spins cant when they lie along some of these directions. The projected form leaves out the energy of that canting, which can exceed the whole anisotropy, and reverse its sign.", "The finest k-mesh has 1,960 points. The directions' energies are summed on it by tetrahedra, which have no smearing but converge more slowly with the k-mesh. The density, the spin and orbital moments and the elements' shares have a Gaussian smearing of 0.1 eV. The PAW data and the cutoff, of 528 eV, are the defaults of the DFT code."]}, "run_times": {"this_property": ["r²SCAN single point (10 atoms, 245 k-points, spin-polarised): 31 s on 4 vCPUs (Intel Xeon).", "NumPy and SciPy, dipolar sum over the spin density: 8 s on 4 vCPUs (Intel Xeon).", "r²SCAN single point with force-theorem magnetic anisotropy, continued from the converged state (10 atoms, 245 k-points, 1,960-point k-mesh for the non-self-consistent bands, spin-polarised): 3.4 min on 4 vCPUs (Intel Xeon).", "Together these used 16 vCPU-minutes."]}}